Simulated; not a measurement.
{"fragment": "HCHO", "formula": "CH2O", "covered_by": "Br*, 7 in the cell, or 6.2 a nm²", "face": "Mo(110)", "about": "Part of a network of reactions for the thermal atomic layer deposition of Mo on itself. The slab was cut from the crystal at rev-vdW-DF2's lattice (a = 3.149 Å), and is 6.7 Å thick, with its lowest 50% of atoms held. In rev-vdW-DF2's tests of this slab with Cl, CO and an adatom, a finer k-mesh than the energies' moved an energy of adsorption by up to 0.03 eV (1.5%), a wider cell (where the site was the same) by 0.02 eV (0.8%), and more held layers by 0.02 eV (0.9%), where the percentages are of those energies' mean size. ", "method": "Plane-wave PAW DFT in our DFT code. rev-vdW-DF2 made the structures and vibrations, from starts that learned potentials proposed, and r²SCAN+rVV10, optB88-vdW and RPBE are single points on those structures. optB88-vdW is close kin to rev-vdW-DF2, so their agreement shows little. RPBE has no dispersion, so it binds large fragments too weakly, to the slab and to each other. A star marks what is adsorbed. Energies are electronic, with no zero-point energy unless they say so. PET-MAD ran with D3 dispersion. The slab is Mo64, with its lowest 32 atoms held, in a cell of 1.12 nm² by 22.5 Å, with a dipole correction. Its k-mesh is 2×2 shifted for structures and 3×3 for energies, which are extrapolated from a Gaussian smearing of 0.2 eV. Each energy had a search for lower electronic states. rev-vdW-DF2's also tested for a magnet, and the other methods have spin only where it found one. In a bond or a structure the slab's atoms are marked (s) and the layer's (l), and z is from the slab's highest atom under the layer alone. Atoms count as bonded within 1.22 times the sum of their covalent radii plus 0.1 Å, and hollows of different stacking aren't told apart. Wavenumbers are with the slab held still, so by the reduced mass the stretch of a bond to one of its atoms is too low, by up to about half where that atom is much the lighter. The layer is held still too, so the stretch of a heavy atom's bond to one of its light atoms can be several times too low. The layer's copies are spectators, and whatever the equation names is added to them. Every structure has that same count, which stay whole on the slab but are arranged anew, and its energy is taken against the layer alone, as its own search arranged it, which needn't be the lowest way. What is added can squeeze the spectators into the rest of a small cell, which can cost more than on a wide face at this coverage. Only a metal atom that is added, bare or in a complex, may bond to spectators, and not if one of its ligands is their like. Any other bond to one counts as another species, and so as another step. Whether such a layer would form, or last at a process's temperature, isn't tested here.", "the_layer_alone_in_rev-vdW-DF2": {"copies_by_their_bonds": {"Br to 3 Mo": 6, "Br to 4 Mo": 1}}, "known_errors": ["Against 9 binding energies of H, O and small molecules on Ru, Rh and Ir, derived from measurements, the mean absolute error was 0.33 eV (29% of the mean size) in rev-vdW-DF2, 0.49 (43%) in r²SCAN+rVV10, 0.33 (29%) in optB88-vdW and 0.29 (25%) in RPBE. In rev-vdW-DF2, all of them were too strong. RPBE's error is mostly that of NH₃ and two alkanes, which it binds too weakly or not at all. In rev-vdW-DF2, 7 differences between them of over 0.2 eV (0.61 on average) were 25% off, and 100% had the right sign. So rev-vdW-DF2 missed our pass mark (0.2 eV and 25%, with differences under 50% off and 85% right in sign). Trends between faces are barely tested. No measured case had a halogen, a precursor or a large ligand, or was on Mo or a compound.", "That check is of clean faces. Among spectators only two values were checked, water's binding among O on Ru and CO's barrier to burning among O on Rh (with 0.44 of a layer, against the measured 0.5), and the mean absolute error was 0.18 eV (20% of the mean size) in rev-vdW-DF2, 0.33 (37%) in r²SCAN+rVV10, 0.18 (21%) in optB88-vdW and 0.27 (30%) in RPBE. These are too few for a pass.", "A lower arrangement may exist. A fragment that is no step's reactant has seldom had such a start.", "Of 161 random states and tops on covered faces, a search twice as long from another seed found one lower by over 0.1 eV for 29 (18%), by 1.12 eV at most, and only a higher one for 25. It found one for 1 of the 2 that had none.", "In 14 random cases with no spin in the narrower cells, VASP's r²SCAN+rVV10 gave the saddles' heights over their two ends within 0.008 eV of this program's on average (1.0% of their mean size), and 0.04 eV at worst."], "search": "The learned potential PET-MAD relaxed 72 starts, and then 32 changes to the lowest. Another learned potential relaxed the lowest again. DFT relaxed 5 of the proposed structures.", "reaction": "HCHO(g) → HCHO*", "its_energy_eV": {"covered": {"rev-vdW-DF2": -1.75, "r²SCAN+rVV10": -1.97, "optB88-vdW": -1.71, "RPBE": -0.76, "range": "1.21 eV, 78% of their mean size (0.26 eV without RPBE)", "signs": "agree"}, "clean": {"rev-vdW-DF2": -2.39, "r²SCAN+rVV10": -2.68, "optB88-vdW": -2.33, "RPBE": -1.57}}, "rise_from_the_clean_face_eV": {"rev-vdW-DF2": 0.65, "r²SCAN+rVV10": 0.71, "optB88-vdW": 0.63, "RPBE": 0.81, "range": "0.18 eV, 26% of their mean size (0.08 eV without RPBE)", "signs": "agree"}, "in_rev-vdW-DF2": {"bonded": "C to 3 Mo; H to 1 Mo; O to 2 Mo", "bonded_on_the_clean_face": "C to 3 Mo; H to 1 Mo; O to 2 Mo", "bonds_to_the_slab_Å": {"C1–Mo(s)": [2.34, 2.43, 2.63], "H2–Mo(s)": [2.09], "O4–Mo(s)": [2.11, 2.16]}, "own_bonds_Å": {"C1–H2": 1.14, "C1–H3": 1.1, "C1–O4": 1.42}, "bader_charge_e": -0.93, "bader_charges_e": {"C1": 0.05, "H2": 0.01, "H3": 0.06, "O4": -1.04}, "work_function_eV": {"the_layer_alone": 4.38, "with_it": 4.43}, "wavenumbers_cm-1": "186 234 333 381 448 629 893 1085 1169 1387 2531 2963", "to_the_nearest_spectators_Å": ["H2–Br(l) 2.73", "H3–Br(l) 2.91", "O4–Br(l) 3.29"], "structure_Å": "C1 0.00 0.00 1.62; H2 -0.87 -0.70 1.84; H3 0.68 -0.11 2.49; O4 -0.51 1.32 1.54; Mo(s) -0.96 -1.09 -0.21; Mo(s) 1.72 -0.99 -0.11; Mo(s) 0.90 1.55 -0.01; Mo(s) -1.84 1.55 -0.15; Br(l) -1.08 -3.40 2.17; Br(l) 2.95 -1.88 2.04; Br(l) 2.60 2.27 2.03"}, "run_times": ["a search for a fragment's layers with the learned potential PET-MAD (78 atoms): 1,186 s on 16 vCPUs (AMD EPYC).", "anneals by molecular dynamics, and relaxations with a learned potential, and not DFT (71 atoms): 87 s on one shared H100.", "relaxations with a learned potential, and not DFT, 2 runs (71 to 75 atoms): 1 s each on one shared H100.", "rev-vdW-DF2 relaxation of a slab in our DFT code, 10 runs (71 to 75 atoms): 37 to 96 s each on 16 vCPUs (AMD EPYC).", "rev-vdW-DF2 single point on a slab in our DFT code, with a search for lower electronic states, 4 runs (71 to 75 atoms): 21 to 503 s each on 16 vCPUs (AMD EPYC, Intel Xeon).", "a search for a fragment's poses with the learned potential PET-MAD (68 atoms): 79 s on 16 vCPUs (AMD EPYC).", "a search for a fragment's poses among spectators with the learned potential PET-MAD (75 atoms): 213 s on 16 vCPUs (Intel Xeon).", "r²SCAN+rVV10 single point on a slab in our DFT code, with a search for lower electronic states, 2 runs (71 to 75 atoms): 138 to 181 s each on 16 vCPUs (AMD EPYC, Intel Xeon).", "optB88-vdW single point on a slab in our DFT code, with a search for lower electronic states, 2 runs (71 to 75 atoms): 43 to 52 s each on 16 vCPUs (AMD EPYC).", "RPBE single point on a slab in our DFT code, with a search for lower electronic states, 2 runs (71 to 75 atoms): 32 to 53 s each on 16 vCPUs (AMD EPYC).", "rev-vdW-DF2 force constants of an adsorbate by finite differences in our DFT code (75 atoms): 560 s on 16 vCPUs (Intel Xeon)."]}